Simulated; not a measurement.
{"material": "amorphous Zr₀.₉Si₀.₁O₂ on Ga₂AsP", "family": "amorphous insulators on silicon, germanium and other cubic channels", "design": {"channel": "Ga2AsP", "host": "Zr", "guest": "Si", "share": 0.1, "nitrogen": 0}, "what": "one cell of amorphous Zr₀.₉Si₀.₁O₂", "formula": "Zr30O66Si3", "method": "Quenched from the melt with the learned potential PET-MAD, which also gave the vibrations, and relaxed with its cell in r²SCAN (our DFT code). The gap with vibrations is from one snapshot, so its difference from the gap at rest is noisy. A gap is at Γ. It passes over one filled level for every 20 anions, and up to as many empty ones that are spread over fewer than ten atoms. The optical permittivity is from r²SCAN in VASP.", "check_against_measurements": {"summary": "This method failed its check, against internal photoemission from one group on 12 channels and photoemission from seven groups on silicon. Between channels, a change in the insulator's conduction edge over the channel's valence edge was 0.68 eV off (root mean square), where 0.5 was allowed and predicting no change gives 0.70. A change of insulator was 0.69 eV off for electrons, against 0.64, and 0.87 for holes, against 0.92. Without silica, both were about twice as far off as predicting no change. Against internal photoemission, the conduction edges of insulators other than silica lay 0.5 eV too low on silicon, on average, and 0.5 eV too high on germanium. Barriers for holes were 0.7 eV too high on average, and Al₂O₃'s and HfO₂'s on silicon 0.9 to 2.3 eV too high. Nine of the alloy channels weren't compared, SiGe among them. The channel's gap, which the barrier for electrons subtracts, is unchecked, as are the density, the permittivity and the bonds.", "properties": {}}, "caveats": ["By our own rule, a cell is partly crystallised if its cations' strongest Bragg peak is over half a perfect crystal's. Glassy ones have 0.15 to 0.4 of it, and some lie between.", "The hybrid's gaps of these glasses can miss those of real films by about 2 eV either way. Silica's is 9.9 eV against a measured 8.9 (Afanas'ev and Stesmans, 2000)."], "quench_ps": 13.8, "partly_crystallised": false, "density_g_cm3": 4.886, "optical_permittivity_zz": 4.208, "gap_ev": {"r2scan": 4.316, "hse06": 5.41, "dielectric_dependent_pbe0": 6.058, "dielectric_dependent_pbe0_with_vibrations": 5.699}, "cations": {"Si": {"anions_around": 4.333, "median_bond_angstrom": 1.649}, "Zr": {"anions_around": 6.4, "median_bond_angstrom": 2.122}}, "largest_force_left_ev_angstrom": 0.027, "structure_from_learned_potential": {"lattice_angstrom": [[10.947, 0.0, 0.0], [0.0, 10.947, 0.0], [0.0, 0.0, 10.947]], "sites_fractional": [["O", 0.5321, 0.5095, 0.095], ["Zr", 0.9092, 0.6027, 0.8112], ["Zr", 0.4412, 0.875, 0.6909], ["O", 0.1398, 0.2464, 0.8304], ["O", 0.9155, 0.5205, 0.3814], ["O", 0.3413, 0.2706, 0.687], ["O", 0.1337, 0.8015, 0.9105], ["Zr", 0.2506, 0.1063, 0.7569], ["O", 0.5988, 0.9113, 0.3076], ["O", 0.0576, 0.4915, 0.7612], ["Zr", 0.7266, 0.8285, 0.6165], ["O", 0.3525, 0.8295, 0.0058], ["O", 0.0862, 0.4299, 0.2544], ["O", 0.2816, 0.8987, 0.3491], ["O", 0.2057, 0.0441, 0.9427], ["Zr", 0.3053, 0.3501, 0.2981], ["O", 0.0775, 0.0335, 0.4102], ["O", 0.9269, 0.1964, 0.321], ["Zr", 0.0286, 0.7667, 0.0633], ["O", 0.0152, 0.7271, 0.7275], ["O", 0.4719, 0.2688, 0.2334], ["Zr", 0.9999, 0.9103, 0.8206], ["O", 0.0819, 0.6558, 0.4041], ["O", 0.5531, 0.8308, 0.5423], ["Zr", 0.4872, 0.3301, 0.0475], ["O", 0.3204, 0.7488, 0.7178], ["O", 0.6772, 0.1706, 0.8173], ["O", 0.8808, 0.781, 0.9218], ["Zr", 0.7575, 0.5239, 0.494], ["O", 0.9995, 0.954, 0.0479], ["Zr", 0.4326, 0.6695, 0.0378], ["Zr", 0.1851, 0.6555, 0.7958], ["O", 0.7759, 0.409, 0.1558], ["O", 0.3047, 0.3874, 0.1136], ["O", 0.1156, 0.1403, 0.1573], ["O", 0.7881, 0.4933, 0.6776], ["O", 0.16, 0.18, 0.5972], ["Zr", 0.6893, 0.7943, 0.9157], ["O", 0.1751, 0.6536, 0.1518], ["O", 0.6105, 0.7343, 0.0735], ["O", 0.6027, 0.1928, 0.6015], ["Zr", 0.2696, 0.0516, 0.4449], ["Zr", 0.0011, 0.0253, 0.2328], ["O", 0.8946, 0.213, 0.6002], ["O", 0.5924, 0.3878, 0.8927], ["Zr", 0.1644, 0.3625, 0.682], ["Zr", 0.0566, 0.1612, 0.9839], ["O", 0.5811, 0.5947, 0.504], ["Zr", 0.711, 0.5761, 0.1277], ["Zr", 0.9268, 0.3267, 0.1908], ["O", 0.4157, 0.6991, 0.2312], ["Zr", 0.5402, 0.7343, 0.3719], ["O", 0.0518, 0.8317, 0.2503], ["O", 0.2136, 0.221, 0.3712], ["Zr", 0.7519, 0.1144, 0.9781], ["O", 0.1242, 0.9814, 0.7181], ["O", 0.3493, 0.0116, 0.6078], ["O", 0.3716, 0.6916, 0.4574], ["O", 0.8869, 0.1668, 0.0947], ["O", 0.2672, 0.5167, 0.6641], ["Zr", 0.6313, 0.5369, 0.7921], ["Zr", 0.4002, 0.5271, 0.539], ["O", 0.6802, 0.1248, 0.3164], ["Zr", 0.5173, 0.0783, 0.2105], ["O", 0.8166, 0.7206, 0.4966], ["Si", 0.0766, 0.5018, 0.3934], ["O", 0.4395, 0.102, 0.3807], ["Zr", 0.2425, 0.7266, 0.3174], ["Zr", 0.1563, 0.492, 0.0594], ["O", 0.9142, 0.0936, 0.8627], ["Si", 0.334, 0.9719, 0.9749], ["Zr", 0.5118, 0.2749, 0.76], ["Zr", 0.5736, 0.2485, 0.431], ["O", 0.7427, 0.6999, 0.747], ["O", 0.2453, 0.5069, 0.3891], ["O", 0.6083, 0.184, 0.0751], ["O", 0.0336, 0.3477, 0.0356], ["Zr", 0.0268, 0.205, 0.4748], ["O", 0.4338, 0.3742, 0.4404], ["O", 0.7579, 0.5753, 0.9389], ["Zr", 0.9101, 0.7253, 0.3321], ["O", 0.8855, 0.6733, 0.1587], ["O", 0.7035, 0.3693, 0.4242], ["O", 0.0315, 0.5957, 0.9621], ["O", 0.4101, 0.2401, 0.9105], ["Si", 0.7175, 0.9878, 0.363], ["O", 0.3924, 0.0389, 0.0923], ["O", 0.516, 0.4463, 0.6771], ["O", 0.6962, 0.645, 0.3059], ["O", 0.8511, 0.9382, 0.6993], ["O", 0.2848, 0.5714, 0.9404], ["O", 0.5294, 0.6736, 0.8641], ["O", 0.6145, 0.8953, 0.7656], ["Zr", 0.7747, 0.1099, 0.6722], ["O", 0.839, 0.9227, 0.3082], ["O", 0.7, 0.9526, 0.0101], ["O", 0.3955, 0.9937, 0.8385], ["O", 0.7328, 0.9977, 0.5102], ["O", 0.0729, 0.3968, 0.5056]]}, "structure_after_r2scan": {"lattice_angstrom": [[10.733, 0.272, -0.073], [0.272, 11.129, 0.019], [-0.073, 0.019, 11.039]], "sites_fractional": [["O", 0.5354, 0.5176, 0.0947], ["Zr", 0.9093, 0.6029, 0.8149], ["Zr", 0.4369, 0.8657, 0.6957], ["O", 0.1284, 0.2403, 0.8185], ["O", 0.9148, 0.5286, 0.3818], ["O", 0.3383, 0.2663, 0.6932], ["O", 0.1335, 0.7947, 0.9134], ["Zr", 0.242, 0.098, 0.7477], ["O", 0.5962, 0.9124, 0.314], ["O", 0.0604, 0.4886, 0.7675], ["Zr", 0.7278, 0.8276, 0.6221], ["O", 0.3491, 0.8372, 0.0104], ["O", 0.0844, 0.4346, 0.2515], ["O", 0.2923, 0.9032, 0.345], ["O", 0.1979, 0.0416, 0.9371], ["Zr", 0.3121, 0.3408, 0.3036], ["O", 0.0793, 0.0364, 0.4044], ["O", 0.9263, 0.2001, 0.311], ["Zr", 0.0264, 0.7655, 0.0635], ["O", 0.0153, 0.723, 0.7312], ["O", 0.4894, 0.2737, 0.2371], ["Zr", 0.0028, 0.9077, 0.8241], ["O", 0.0846, 0.6533, 0.3973], ["O", 0.5485, 0.8222, 0.5486], ["Zr", 0.5005, 0.3396, 0.0527], ["O", 0.3165, 0.741, 0.7141], ["O", 0.6701, 0.1618, 0.8195], ["O", 0.8791, 0.7813, 0.9209], ["Zr", 0.7596, 0.5248, 0.4965], ["O", 0.9873, 0.95, 0.048], ["Zr", 0.4274, 0.6734, 0.0405], ["Zr", 0.188, 0.647, 0.7937], ["O", 0.7762, 0.4147, 0.1552], ["O", 0.3143, 0.3907, 0.1235], ["O", 0.1159, 0.1301, 0.1505], ["O", 0.7877, 0.4954, 0.679], ["O", 0.1619, 0.1766, 0.5888], ["Zr", 0.6851, 0.7937, 0.9179], ["O", 0.1819, 0.6536, 0.1488], ["O", 0.6057, 0.7373, 0.0737], ["O", 0.6081, 0.2019, 0.6027], ["Zr", 0.2738, 0.0537, 0.44], ["Zr", 0.0025, 0.0248, 0.2276], ["O", 0.892, 0.2037, 0.5946], ["O", 0.6044, 0.3897, 0.8935], ["Zr", 0.1624, 0.3602, 0.6775], ["Zr", 0.0539, 0.1669, 0.9761], ["O", 0.5771, 0.5893, 0.496], ["Zr", 0.7137, 0.5848, 0.1308], ["Zr", 0.9316, 0.3281, 0.1838], ["O", 0.4148, 0.7043, 0.2313], ["Zr", 0.5338, 0.7376, 0.376], ["O", 0.0571, 0.8324, 0.2486], ["O", 0.2056, 0.2228, 0.3662], ["Zr", 0.752, 0.1041, 0.9767], ["O", 0.1213, 0.9741, 0.7144], ["O", 0.3489, 0.0038, 0.6051], ["O", 0.3606, 0.6893, 0.4536], ["O", 0.8866, 0.1774, 0.0822], ["O", 0.2618, 0.5124, 0.6603], ["Zr", 0.6294, 0.5391, 0.7956], ["Zr", 0.3953, 0.5267, 0.5358], ["O", 0.6858, 0.1177, 0.3185], ["Zr", 0.5208, 0.0825, 0.2089], ["O", 0.8127, 0.7196, 0.4992], ["Si", 0.0777, 0.5006, 0.3919], ["O", 0.4372, 0.1137, 0.3746], ["Zr", 0.2376, 0.7386, 0.3112], ["Zr", 0.1616, 0.4923, 0.0625], ["O", 0.9136, 0.0923, 0.8575], ["Si", 0.3343, 0.9766, 0.9749], ["Zr", 0.5114, 0.2817, 0.7653], ["Zr", 0.5889, 0.2511, 0.4296], ["O", 0.7391, 0.6978, 0.7492], ["O", 0.2438, 0.4905, 0.3981], ["O", 0.614, 0.1817, 0.077], ["O", 0.0449, 0.3467, 0.0344], ["Zr", 0.0224, 0.2064, 0.468], ["O", 0.4408, 0.3711, 0.4451], ["O", 0.7583, 0.5814, 0.9424], ["Zr", 0.9068, 0.7262, 0.3348], ["O", 0.886, 0.6777, 0.1613], ["O", 0.7151, 0.3698, 0.4277], ["O", 0.0308, 0.5942, 0.9664], ["O", 0.416, 0.26, 0.9191], ["Si", 0.7163, 0.9817, 0.3699], ["O", 0.3944, 0.0469, 0.0874], ["O", 0.5109, 0.4526, 0.6831], ["O", 0.6959, 0.6528, 0.3063], ["O", 0.8506, 0.9345, 0.703], ["O", 0.2894, 0.5684, 0.9425], ["O", 0.524, 0.6801, 0.8642], ["O", 0.6115, 0.894, 0.7671], ["Zr", 0.7756, 0.1074, 0.6748], ["O", 0.8429, 0.9185, 0.3165], ["O", 0.6947, 0.9488, 0.0129], ["O", 0.3929, 0.993, 0.8383], ["O", 0.7256, 0.993, 0.516], ["O", 0.0648, 0.3955, 0.504]]}, "run_times": ["r²SCAN and HSE06 on the channel's crystal in our DFT code (8 atoms): 49 s on 16 vCPUs (AMD EPYC).", "melt, quench and vibrations of the glass with PET-MAD, 6 runs (99 atoms): 1,009 to 1,249 s each on 4 vCPUs (Intel Xeon).", "r²SCAN relaxation of the glass in our DFT code, 6 runs (99 atoms): 98 to 351 s each on 16 vCPUs (AMD EPYC, Intel Xeon).", "levels of the glass in our DFT code, once with HSE06 and twice with dielectric-dependent PBE0, 6 runs (99 atoms): 183 to 368 s each on 16 vCPUs (AMD EPYC).", "melt and quench of the insulator on the channel with PET-MAD, 10 runs (220 atoms): 783 to 2,062 s each on 16 vCPUs (AMD EPYC, Intel Xeon).", "r²SCAN relaxation of the stack in our DFT code, 10 runs (220 atoms): 161 to 301 s each on 16 vCPUs (AMD EPYC)."]}